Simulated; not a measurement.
{"formula": "La2Pd6GaB", "space_group": "Pmmn", "property": "relaxed structure and formation energy", "method": {"name": "r²SCAN", "program": "dft", "known_error": "On alloys and other crystals with few anions or none in our tests, it missed measured formation enthalpies by 0.05 eV per atom and volumes by 1.5% on average. Its competing phases and elements may have used any of our builds. Put on one zero, their energies agreed within 0.13 meV per atom in nine of ten, but about one magnetic run in fifty ended in another state."}, "notes": ["A learned potential took the relaxation's first steps, and DFT finished it. No distortion of lower symmetry was looked for, except any that an order of spins or orbitals brings, so the crystal may be unstable against one.", "The hull is built from a list of measured and predicted phases of these elements, in the same method. Most of those were relaxed by a learned potential and then loosely by DFT, which in a few left the potential's cell as it was.", "In our tests the cohesive energies of 22 transition metals missed by 0.4 eV per atom on average, and a compound carries its elements' errors in proportion.", "The states at the Fermi level are averaged over about 0.1 eV.", "A label such as Pd1 counts that element's sites, in the structure's order.", "Our list of phases has no other structure of this formula, so none was compared."], "values": {"formation_energy_eV_per_atom": -0.761, "energy_above_hull_meV_per_atom": 68, "cohesive_energy_eV_per_atom": 4.91, "band_gap_eV": 0.0, "states_at_fermi_level_per_eV_per_atom": 0.42, "unenhanced_sommerfeld_coefficient_mJ_per_K2_per_mol_of_atoms": 0.98, "density_g_per_cm3": 8.99, "volume_Å3_per_atom": 18.42, "magnetic_order": "none", "dimensions_of_bonding": 3, "is_polar": false, "nearest_neighbours_Å": {"Pd–B": 2.09, "Pd–Ga": 2.53, "La–Pd": 2.98}, "neighbours": {"La": "11 Pd at 2.98 to 3.54 Å, 3 Ga (2 at 3.48 and 1 at 3.79 Å), 1 La at 3.84 Å and 3 B (2 at 3.85 and 1 at 3.92 Å) [1 more B at 4.34 Å]", "Pd1": "1 B at 2.12 Å, 1 Ga at 2.58 Å, 6 Pd (2 at 2.83, 2 at 2.86 and 2 at 3.11 Å) and 3 La (2 at 3.06 and 1 at 3.19 Å)", "Pd2": "1 B at 2.09 Å, 1 Ga at 2.65 Å, 7 Pd at 2.73 to 3.04 Å and 4 La (2 at 3.15 and 2 at 3.54 Å)", "Pd3": "1 B at 2.10 Å, 1 Ga at 2.53 Å, 5 Pd at 2.82 to 3.11 Å and 4 La (2 at 2.98 and 2 at 3.34 Å)", "Ga": "6 Pd (2 at 2.53, 2 at 2.58 and 2 at 2.65 Å) and 4 La at 3.48 Å", "B": "6 Pd (2 at 2.09, 2 at 2.10 and 2 at 2.12 Å) [BPd₆ octahedron, angles 84 to 95°]"}, "lowest_mixture_of_other_formulas": [{"formula": "LaPd4Ga", "space_group": "Cmmm", "share_of_atoms": 0.3, "formation_energy_eV_per_atom": -0.835, "structure_is_by_analogy": true}, {"formula": "La2Pd6Ga", "space_group": "R-3m", "share_of_atoms": 0.3, "formation_energy_eV_per_atom": -0.867, "structure_is_by_analogy": true}, {"formula": "La4Pd12Ga", "space_group": "Im-3m", "share_of_atoms": 0.283, "formation_energy_eV_per_atom": -0.866, "structure_is_by_analogy": true}, {"formula": "LaB6", "space_group": "Pm-3m", "share_of_atoms": 0.117, "formation_energy_eV_per_atom": -0.628, "structure_is_from": "the Materials Project"}], "energy_above_that_mixture_meV_per_atom": 68}, "structure": {"origin_choice": 2, "cell": {"a": 5.764, "b": 8.735, "c": 7.316}, "sites": [["La", "4e", 0.25, 0.5301, 0.2169], ["Pd", "4e", 0.25, 0.5084, 0.6521], ["Pd", "4f", 0.0135, 0.25, 0.5122], ["Pd", "4f", 0.5057, 0.25, 0.1028], ["Ga", "2a", 0.25, 0.25, 0.8221], ["B", "2b", 0.25, 0.75, 0.6848]], "relaxed_in": "r²SCAN", "before_relaxation": {"source": "a calculated one from the Alexandria database", "space_group": "Pmmn", "origin_choice": 2, "cell": {"a": 5.801, "b": 8.813, "c": 7.359}, "sites": [["La", "4e", 0.25, 0.5297, 0.2182], ["Pd", "4e", 0.25, 0.509, 0.653], ["Pd", "4f", 0.0125, 0.25, 0.5123], ["Pd", "4f", 0.5056, 0.25, 0.1016], ["Ga", "2a", 0.25, 0.25, 0.8212], ["B", "2b", 0.25, 0.75, 0.6858]]}}, "notes_on_the_results": {"notes": ["The formation energy is relative to double hcp La, fcc Pd (ferromagnetic in r²SCAN, unlike the real metal; the moments lower that metal by about 10 meV per Pd atom), α-Ga and α-rhombohedral B.", "No lower state came from starting with parallel spins."]}, "run_times": {"relaxation_and_ground_state": ["The learned potential PET-MAD, first guess at the structure, which DFT may not use (20 atoms): 9 s on 4 vCPUs (Intel Xeon).", "r²SCAN single point, 2 runs (20 atoms): 28 s (90 k-points, light settings) and 36 s (24 k-points, spin-polarised) on 4 vCPUs (Intel Xeon).", "r²SCAN single point, 3 runs (20 atoms): from 20 s (240 k-points) to 23 s (90 k-points, spin-polarised, light settings) on 16 vCPUs (Intel Xeon), summing to 63 s.", "r²SCAN relaxation (20 atoms, 120 k-points, 6 steps): 26 s on 16 vCPUs (Intel Xeon).", "r²SCAN single point with band energies (20 atoms, 120 k-points, bands at 142 k-points): 52 s on 16 vCPUs (Intel Xeon).", "Together these used 42 vCPU-minutes."]}}